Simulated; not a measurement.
{"formula": "MoZn5", "space_group": "Cmmm", "property": "optical response and colour of a metal", "method": {"name": "r²SCAN", "program": "dft", "known_error": "In our tests on 21 metals, its reflectance near 633 nm missed the measured one by 4 percentage points in the median, but by 19 to 28 in copper, TiN and AuAl₂, and in an earlier test by 38 in VN."}, "notes": ["The spectrum is that of independent particles, without local fields or spin–orbit coupling. The free electrons' damping isn't calculated, but taken as 0.1 eV. The transitions between bands are smeared by 0.1 eV, and their lifetimes, which would smooth peaks and dips, are left out.", "A reflectance is a flat surface's at normal incidence, and the colour is that of its mirror reflection in daylight. They and ε are means over polarisations. The film is free-standing and has that mean ε, and the sunlight is AM1.5G. The sphere is far smaller than the wavelength, and a value for a range is a mean over photon energy. The dip is the lowest clear local minimum from 390 to 750 nm, and its place is only rough.", "The lowest plasmon is taken as the first energy at which ε₁ rises through zero with an ε₂ under 2, or under 5 if that zero is sharp. The strongest peak of energy loss can lie far higher. Over 8 eV ε₁ often grazes zero, so the plasmon can be many eV wide, and another zero could have counted. Its energy hasn't been tested against measurement."], "structure": {"cell": {"a": 3.791, "b": 11.47, "c": 3.876}, "sites": [["Mo", "2a", 0, 0, 0], ["Zn", "2c", 0.5, 0, 0.5], ["Zn", "4i", 0, 0.3279, 0], ["Zn", "4j", 0, 0.1649, 0.5]], "relaxed_in": "r²SCAN", "starting_structure": "a calculated one from the Alexandria database"}, "values": {"unscreened_plasma_energy_of_free_electrons_eV": 4.13, "least_unscreened_plasma_energy_over_polarisations_eV": 3.49, "polarisation_of_plasmon_and_onset": "along c", "lowest_plasmon_eV": 14.95, "interband_onset_eV": null, "reflectance_percent": {"450 nm": 45, "550 nm": 48, "633 nm": 50, "650 nm": 50}, "permittivity_at_633_nm": {"ε1": 7.8, "ε2": 20}, "dip_in_reflectance": {"wavelength_nm": 460, "reflectance_percent": 45}, "interband_ε2": {"0.5 eV": 25, "0.75 eV": 19, "1 eV": 17, "1.25 eV": 21, "1.5 eV": 21, "2 eV": 20, "3 eV": 19, "5 eV": 15}, "colour_CIELAB": {"L*": 75, "a*": 0, "b*": 3, "C*": 3}, "sunlight_absorbed_by_an_opaque_piece_percent": 48, "daylight_through_a_10_nm_film_percent": 23, "width_of_hyperbolic_range_eV": 0.0, "absorption_of_a_small_sphere_in_water_um2_per_um3": {"400 to 700 nm": 10, "700 to 1350 nm": 4.9}, "mean_interband_ε2_from_800_to_2500_nm": 20}, "ground_state": {"method": "r²SCAN", "program": "dft", "energy_above_hull_meV_per_atom": 54, "magnetic_order": "none"}, "notes_on_the_results": {"notes": ["The free electrons' plasma energy is 4.13 eV (3.9 along a, 3.5 along b and 4.8 along c). The plasmon is given for light polarised along c, where the crystal conducts best. That polarisation's ε₁ first rises through zero at 1.39 eV, but with an ε₂ of 21 that is too damped to count as a plasmon. The lowest zero that is sharp, or has little loss, is the plasmon at 14.95 eV.", "Up to 8 eV, the mean ε₂ of the transitions between bands has local peaks of 21 at 1.6 eV and 25 at 3.3 eV. For light polarised along c, the ε₂ of the transitions between bands is already over 1 at 0.3 eV, the lowest energy that is looked at, so no onset is given. A clear window, in which it stays under 1 just above the plasmon, is looked for only where the plasmon lies under 5 eV.", "At 633 nm, depending on the polarisation, it reflects 45% along a, 55% along b and 48% along c, a contrast of 10 points.", "The absorption of a small sphere of it in water has no strong, clear peak between 0.5 and 5 eV, but rises to 34 μm² per μm³ by 5 eV. The sphere's plasmon needs ε₁ near −3.5 and a small ε₂.", "From 0.68 eV to 1.39 eV, ε₁ is negative for one polarisation and positive for another, and that is the widest of several such stretches. But to count as hyperbolic it has to be larger in size than ε₂ in both, and no such range is 0.05 eV wide. Within that stretch it comes nearest at 0.92 eV, where ε is 7.0 + 12i along a, 11 + 20i along b and −13 + 23i along c."]}, "run_times": {"this_property": ["r²SCAN single point with independent-particle optics (6 atoms, 672 k-points, 336-point k-mesh for the optics, 70 bands, k·p interpolation between the k-points): 39 s on 4 vCPUs (AMD EPYC)."]}}